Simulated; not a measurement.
{"subject": "Diffusion of one O adatom on Ru(0001)", "series": ["Adatoms on Ru(0001), in which the adatom changes", "O adatoms on metals' close-packed faces, in which the substrate's metal changes"], "substrate": "The cell has Ru₆₄ and one adatom, in 10.79 × 10.79 Å at 60°, and is 21.9 Å high. It was cut from the hcp crystal (a = 2.697 Å in r²SCAN+rVV10, and r²SCAN+rVV10's c/a of 1.577), with close-packed rows along x, and its lowest 32 atoms are held. The clean slab was relaxed in each semilocal method, also from one random shake, which found nothing lower by over 0.02 eV. No other reconstruction was tried, whatever the real face does.", "method": {"r²SCAN+rVV10": "Plane-wave PAW in the DFT code, with a cutoff of 570 eV (the middle of a smooth one), 3 × 3 k-points centred on Γ, Gaussian smearing of 0.15 eV extrapolated to zero, and a dipole correction. Sites and saddles were run without spin, unless a test of each found a lower magnetic state. Each site and saddle is converged to 0.03 eV/Å on DFT's own forces, and each saddle's DFT curvature along its path is negative or nearly zero, unless a doubt says otherwise. Forces had an SCF tolerance of 1e-6 eV an atom, which is looser than the default. Each energy had the default, and the program's search for lower electronic states.", "PBEsol": "Converged in the same way at its own lattice constant (-0.2%), with a cutoff of 510 eV. Its points began at r²SCAN+rVV10's, and it had no search of its own for other sites or paths.", "RPBE": "Converged in the same way at its own lattice constant (+1.4%), with a cutoff of 510 eV. Its points began at r²SCAN+rVV10's, and it had no search of its own for other sites or paths.", "search": "The learned potential PET-MAD-S v1.6.0, corrected to this case's 13 r²SCAN+rVV10 points, proposed the structures. From 6 unlike places it found 3 sites and traced 2 paths between sites. Exchange with the surface's atoms isn't covered. Every energy here is DFT's, but which sites a saddle joins, and the stability of each point in other directions, rest on that corrected potential.", "left_out": "The energies have no zero-point or thermal part, and no spin–orbit coupling. The cell is neutral, and the surface has no defects but those named."}, "known_errors": ["Against 87 measured barriers on flat faces, mostly of metals, r²SCAN+rVV10's median error is 26% (0.08 eV), more often too high than too low, which misses our mark of 20%. Between cases that share an adatom or a substrate and differ by over 0.1 eV, it has the right order in 169 of 186 pairs, with a mean error of 47% of the mean difference. The measurements have errors too, and those of different laboratories sometimes differ severalfold. On the 67 that all three have, the median errors are 25% in r²SCAN+rVV10, 26% in PBEsol and 19% in RPBE.", "Against 26 measured adsorption energies of metal atoms, nearly all on metals, r²SCAN+rVV10's median error is 26% (0.53 eV; always guessing the measured median gives 15%), and it binds too strongly in 21. That misses our mark of 10%.", "A harder search from other starts, begun on another potential, was made for 24 random cases of this sort. It changed none of 31 barriers by over 0.03 eV, and 2 more had a value in only one of the searches. Rearranged structures are only met by chance, and it met one over 0.1 eV below the usual search's lowest in 1 of those cases. In one its lowest site was 1.6 eV (20%) higher.", "In 15 random cases on flat metals, two more layers with a finer k-mesh and more vacuum changed barriers by a mean of 0.01 eV (2% of their mean size) and at most 0.03 eV, and adsorption energies by a mean of 0.04 eV (1% or less of their mean size) and at most 0.14 eV. In 1 case the larger cell gave no barrier. In one more the two cells' lowest sites were unlike structures, 2.8 eV apart.", "In 11 random cases on flat metals, a wider cell changed barriers by a mean of 0.01 eV (3% of their mean size) and at most 0.07 eV, and adsorption energies by a mean of 0.04 eV (1% of their mean size) and at most 0.11 eV. In one more the two cells' lowest sites were unlike structures, 1.1 eV apart."], "meanings": "An adsorption energy is from the clean slab and the free atom, and is negative where the atom binds. A barrier for hopping is the highest saddle on the lowest route that was found from the adatom's lowest site to a copy of it, less that site's energy. A structure counts as rearranged, and not as a site, if an atom of the slab has left its place, or if the adatom lies over 2 Å below where it would touch the slab from above (by covalent radii).", "energies_eV": {"barrier for hopping, in the easiest direction": {"r²SCAN+rVV10": 0.77, "PBEsol": 0.724, "RPBE": 0.633}, "adsorption energy": {"r²SCAN+rVV10": -6.004, "PBEsol": -6.497, "RPBE": -5.508}}, "agreement_between_methods": ["The barrier for hopping spans 0.137 eV among these 3 methods, or 19% of their mean size.", "The adsorption energy spans 0.989 eV among these 3 methods, or 16% of their mean size.", "They agree on the sign of each energy that more than one of them gives."], "rates_per_second": {"about": "At 25, 100, 250 and 400 °C, for crossing one copy of that saddle from the site that its barrier counts from, by transition-state theory with no tunnelling or recrossing. Every method takes r²SCAN+rVV10's prefactors, which treat the adatom alone, on a held slab, as a quantum harmonic oscillator. The prefactors haven't been checked against measurements, and an error of 0.1 eV in a barrier changes a rate 49-fold at 25 °C and 5.6-fold at 400 °C.", "hopping, in the easiest direction": {"prefactor": "1.2e13, 1.2e13, 1.1e13, 1.1e13 (from vibrations of 12.1, 12.1 and 14.6 THz at the site, and 12.1 and 16.0 THz across the saddle)", "r²SCAN+rVV10": "1.2e0, 4.7e2, 4.4e5, 1.9e7", "PBEsol": "7.1e0, 2.0e3, 1.2e6, 4.3e7", "RPBE": "2.5e2, 3.3e4, 9.1e6, 2.1e8", "fastest_over_slowest": "2.1e2, 71, 21, 11"}}, "routes_in_r²SCAN+rVV10": {"barrier for hopping, in the easiest direction": "Routes of this height span the whole plane. On the corrected potential one of them has 2 moves, of 1.6 and 1.6 Å, and advances by (-1.4, 2.3) Å."}, "sites_and_saddles_in_r²SCAN+rVV10": {"lowest site": {"place": "an hcp hollow (above an atom of the second layer)", "nearest_neighbours_A": "3 Ru at 1.98", "height_over_the_clean_slab's_outermost_atom_A": 1.16, "most_displaced_atom_of_the_slab": "Ru, by 0.12 Å", "adatom's_Bader_charge_e": -0.91, "adatom's_Hirshfeld_moment_muB": 0.0, "change_in_the_work_function_eV": 0.04, "atoms_around_the_adatom_A": "O 0.00 0.00 0.00; Ru 0.00 1.66 -1.09; Ru 1.43 -0.83 -1.09; Ru -1.43 -0.83 -1.09; Ru 0.00 0.00 -3.26; Ru 2.75 1.59 -1.17; Ru -2.75 1.59 -1.17; Ru 0.00 -3.17 -1.17; Ru 2.69 -0.01 -3.20; Ru -1.34 2.33 -3.20; Ru 1.34 2.33 -3.20; Ru -2.69 -0.01 -3.20; Ru 1.35 -2.32 -3.20; Ru -1.35 -2.32 -3.20"}, "saddle of the hop": {"energy_over_the_lowest_site_eV": 0.77, "place": "a bridge", "nearest_neighbours_A": "2 Ru at 1.92", "height_over_the_clean_slab's_outermost_atom_A": 1.4, "most_displaced_atom_of_the_slab": "Ru, by 0.13 Å", "adatom's_Bader_charge_e": -0.87, "adatom's_Hirshfeld_moment_muB": 0.0, "change_in_the_work_function_eV": 0.11, "adatom's_rough_share_of_the_motion_along_the_path": 0.92, "atoms_around_the_adatom_A": "O 0.00 0.00 0.00; Ru 0.65 -1.25 -1.31; Ru -0.76 1.19 -1.31; Ru 1.92 1.11 -1.39; Ru -2.17 -1.25 -1.39; Ru -0.78 -0.45 -3.48; Ru 0.57 3.47 -1.40; Ru 3.29 -1.25 -1.40; Ru -3.49 1.11 -1.41; Ru -0.78 -3.58 -1.41; Ru 1.90 -0.46 -3.45; Ru 0.55 1.88 -3.45"}, "other site 1": {"energy_over_the_lowest_site_eV": 0.481, "place": "an fcc hollow (above no atom of the second layer)", "nearest_neighbours_A": "3 Ru at 2.02", "height_over_the_clean_slab's_outermost_atom_A": 1.39, "most_displaced_atom_of_the_slab": "Ru, by 0.08 Å", "adatom's_Bader_charge_e": -0.89, "adatom's_Hirshfeld_moment_muB": 0.0, "change_in_the_work_function_eV": 0.13, "atoms_around_the_adatom_A": "O 0.00 0.00 0.00; Ru -1.33 0.77 -1.31; Ru 0.00 -1.54 -1.31; Ru 1.33 0.77 -1.31; Ru -2.74 -1.58 -1.39; Ru 0.00 3.16 -1.39; Ru 2.74 -1.58 -1.39; Ru -1.34 -0.78 -3.44; Ru 0.00 1.55 -3.44; Ru 1.35 -0.78 -3.44"}}, "clean_surface": {"work_function_eV": {"r²SCAN+rVV10": 5.15, "PBEsol": 5.18, "RPBE": 4.84}, "top_layer's_d_band_centre_from_the_Fermi_level_eV": {"r²SCAN+rVV10": {"Ru": -1.57}}}, "free_atom": {"moment_muB": {"r²SCAN+rVV10": 2.0, "PBEsol": 2.0, "RPBE": 2.0}}, "run_times": ["r²SCAN+rVV10 relaxation of a bulk metal in the DFT code (2 atoms): 12 s on 8 vCPUs (AMD EPYC).", "r²SCAN+rVV10 relaxation of a clean slab (64 atoms): 898 s on 16 vCPUs (AMD EPYC).", "search for sites and paths on the learned potential PET-MAD-S v1.6.0 (65 atoms): 73 s on 8 vCPUs (AMD EPYC).", "r²SCAN+rVV10 single points that steer the search in the DFT code (65 atoms): 164 s on 16 vCPUs (AMD EPYC).", "search for sites and paths on the learned potential PET-MAD-S v1.6.0, corrected to the DFT points so far, 5 runs (65 atoms): 63 to 124 s each on 8 vCPUs (AMD EPYC, Intel Xeon).", "r²SCAN+rVV10 points that settle a minimum, and its search for lower states, in the DFT code, 2 runs (65 atoms): 1,048 to 1,528 s each on 16 vCPUs (AMD EPYC).", "r²SCAN+rVV10 points that settle a saddle, and its search for lower states, in the DFT code (65 atoms): 1,001 s on 16 vCPUs (AMD EPYC).", "r²SCAN+rVV10 single point of a clean slab, with the search for lower states, in the DFT code (64 atoms): 1,205 s on 16 vCPUs (AMD EPYC).", "r²SCAN+rVV10 states of a free atom in the DFT code (1 atoms): 51 s on 8 vCPUs (AMD EPYC).", "r²SCAN+rVV10 single points for the adatom's vibrations in the DFT code, 2 runs (65 atoms): 253 to 259 s each on 16 vCPUs (AMD EPYC).", "PBEsol relaxation of a bulk metal in the DFT code (2 atoms): 8 s on 8 vCPUs (AMD EPYC).", "PBEsol relaxation of a clean slab, 2 runs (64 atoms): 13 to 207 s each on 16 vCPUs (AMD EPYC).", "PBEsol single point of a clean slab, with the search for lower states, in the DFT code (64 atoms): 236 s on 16 vCPUs (AMD EPYC).", "PBEsol states of a free atom in the DFT code (1 atoms): 16 s on 8 vCPUs (AMD EPYC).", "PBEsol points that settle a minimum, and its search for lower states, in the DFT code (65 atoms): 183 s on 16 vCPUs (AMD EPYC).", "PBEsol points that settle a saddle, and its search for lower states, in the DFT code (65 atoms): 229 s on 16 vCPUs (AMD EPYC).", "RPBE relaxation of a bulk metal in the DFT code (2 atoms): 8 s on 8 vCPUs (AMD EPYC).", "RPBE relaxation of a clean slab, 2 runs (64 atoms): 14 to 187 s each on 16 vCPUs (AMD EPYC).", "RPBE single point of a clean slab, with the search for lower states, in the DFT code (64 atoms): 211 s on 16 vCPUs (AMD EPYC).", "RPBE states of a free atom in the DFT code (1 atoms): 16 s on 8 vCPUs (AMD EPYC).", "RPBE points that settle a minimum, and its search for lower states, in the DFT code (65 atoms): 241 s on 16 vCPUs (AMD EPYC).", "RPBE points that settle a saddle, and its search for lower states, in the DFT code (65 atoms): 229 s on 16 vCPUs (AMD EPYC)."]}